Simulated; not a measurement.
{"formula": "C5H5NOS", "space_group": "Pna2_1", "property": "electric field gradients and quadrupole couplings", "method": {"name": "r²SCAN+rVV10", "program": "dft", "known_error": "In our tests on 74 crystals, 83 quadrupole couplings of various elements lay typically 10% from the measured ones, and within 25% four times in five, though small ones can be far off."}, "notes": ["The gradients are for atoms at rest. Vzz is the tensor's principal value of largest size. A coupling is the size of eQVzz/h, for the isotope's tabulated quadrupole moment Q (Stone, IAEA, INDC(NDS)-0833, 2021). A site's number counts its element's sites in the structure's order.", "Our tests had no ²H, and no ¹⁴N in a molecule. Where water or a CH₃, NH₃ or NH₄ group turns, a measured coupling is an average, and can be far smaller.", "The remaining notes are on the crystal's structure and ground state.", "In a crystal of molecules, the gap in r²SCAN+rVV10 was typically 35 to 45% narrower than by G₀W₀ in our tests."], "caution": "Some of these results are doubtful; see the notes after them.", "values": {"sites": {"C1": {"Vzz_1e21_V_per_m2": 4.86, "asymmetry": 0.29}, "C2": {"Vzz_1e21_V_per_m2": 1.18, "asymmetry": 0.27}, "C3": {"Vzz_1e21_V_per_m2": -1.96, "asymmetry": 0.98}, "C4": {"Vzz_1e21_V_per_m2": 2.87, "asymmetry": 0.71}, "C5": {"Vzz_1e21_V_per_m2": -3.07, "asymmetry": 0.52}, "H1": {"Vzz_1e21_V_per_m2": 2.46, "asymmetry": 0.07, "isotope": "2H", "quadrupole_coupling_size_MHz": 0.17, "highest_NQR_line_MHz": 0.131}, "H2": {"Vzz_1e21_V_per_m2": 2.68, "asymmetry": 0.04, "isotope": "2H", "quadrupole_coupling_size_MHz": 0.185, "highest_NQR_line_MHz": 0.141}, "H3": {"Vzz_1e21_V_per_m2": 2.67, "asymmetry": 0.03, "isotope": "2H", "quadrupole_coupling_size_MHz": 0.184, "highest_NQR_line_MHz": 0.14}, "H4": {"Vzz_1e21_V_per_m2": 2.83, "asymmetry": 0.03, "isotope": "2H", "quadrupole_coupling_size_MHz": 0.196, "highest_NQR_line_MHz": 0.148}, "H5": {"Vzz_1e21_V_per_m2": 2.83, "asymmetry": 0.05, "isotope": "2H", "quadrupole_coupling_size_MHz": 0.196, "highest_NQR_line_MHz": 0.149}, "O": {"Vzz_1e21_V_per_m2": -17.4, "asymmetry": 0.21, "isotope": "17O", "quadrupole_coupling_size_MHz": 10.8, "highest_NQR_line_MHz": 3.21}, "N": {"Vzz_1e21_V_per_m2": -8.32, "asymmetry": 0.11, "Vzz_axis": "at 55° to its shortest bond (to C)", "isotope": "14N", "quadrupole_coupling_size_MHz": 4.11, "highest_NQR_line_MHz": 3.19}, "S": {"Vzz_1e21_V_per_m2": 14.7, "asymmetry": 0.38, "isotope": "33S", "quadrupole_coupling_size_MHz": 24.6, "highest_NQR_line_MHz": 12.6}}}, "structure": {"cell": {"a": 22.378, "b": 3.713, "c": 6.397}, "sites": [["C", "4a", 0.0507, 0.2351, 0], ["C", "4a", 0.0987, 0.5122, 0.4336], ["C", "4a", 0.1119, 0.2367, 0.0692], ["C", "4a", 0.1342, 0.3554, 0.2598], ["C", "4a", 0.2178, 0.164, 0.1155], ["H", "4a", 0.019, 0.3725, 0.1051], ["H", "4a", 0.0608, 0.6689, 0.3765], ["H", "4a", 0.0811, 0.2998, 0.5353], ["H", "4a", 0.1271, 0.6852, 0.5288], ["H", "4a", 0.2353, 0.6017, 0.5958], ["O", "4a", 0.0336, 0.0919, 0.8379], ["N", "4a", 0.1943, 0.309, 0.2831], ["S", "4a", 0.1693, 0.0687, 0.9173]], "relaxed_in": "r²SCAN+rVV10", "starting_structure": "a measured one from the Crystallography Open Database"}, "ground_state": {"method": "r²SCAN+rVV10", "program": "dft", "energy_above_hull_meV_per_atom": 255, "magnetic_order": "none"}, "notes_on_the_results": {"notes": ["Among the atoms of N, Vzz lies along 4 different directions.", "By Löwdin's projections, N's p orbital along the axis of Vzz holds 1.58 electrons, and the two across it 1.16 each on average. These counts move charge from anions to cations, so they compare only between sites with like neighbours, and to about 0.03 electron. In our tests such counts followed large changes of a gradient, but not always those of about 10%.", "Where the asymmetry is near 1, Vzz's sign and axis say little.", "The remaining notes are on the crystal's structure and ground state.", "Its volume ends 10% smaller than in the measured structure from which it began. The calculation leaves out thermal and zero-point expansion.", "Learned potentials relaxed some other structures of this formula and put them higher, and DFT didn't calculate them, so one may still be lower."]}, "run_times": {"this_property": ["r²SCAN+rVV10 single point with electric field gradients (52 atoms, 80 k-points): 23 s on 16 vCPUs (AMD EPYC).", "r²SCAN+rVV10 single point (52 atoms, 80 k-points): 31 s on 16 vCPUs (AMD EPYC).", "Together these used 14 vCPU-minutes."]}}